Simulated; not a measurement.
{"formula": "LaHPo", "space_group": "P-6m2", "property": "point defect", "of": {"defect": "V on La's site"}, "method": {"name": "HSE06 supercell at one k-point, with the atoms held where r²SCAN left them after a search in PBEsol, and corrected for its size", "program": "VASP 6.6.1, with our DFT code for the band gap and the permittivities, and pydefect 0.10.1 for the correction", "known_error": "Twelve levels of V to Ni in five semiconductors, none an oxide or halide, lay 0.2 eV too near the valence band on average and up to 0.75."}, "notes": ["Charges from +3 to −2 were calculated, in a supercell of 48 atoms whose images lie 11.4 Å apart. There, at one mean-value k-point, away from Γ, VASP relaxed 32 defect structures with PBEsol, and then, with r²SCAN, the best at each charge that the defect held. A relaxation stops, often at its first step in the second functional, once it is predicted to gain under 4 meV more in the first or 8 meV in the second, and that gain is counted. One that runs out of steps may have up to 50 meV left. The size correction (after Kumagai and Oba) uses a static permittivity of 14.4 to 16.9 by axis.", "Where V has a partly filled d or f shell, its levels are less sure, since its structures and spins come from semilocal functionals, and a hybrid too can misplace such a shell. Much of the conduction-band bottom lies on La, whose 4f levels r²SCAN misplaces, so the defect's levels are less sure than usual.", "Only the nearest neighbours are listed, so longer bonds may be left out.", "The remaining notes are on the crystal's structure and ground state.", "Nearly all the compounds of Po from which the hull is built are copies of like elements' compounds, so a missing competing phase is likelier than usual.", "Without spin–orbit coupling, the gap in r²SCAN of a compound of Pb, Bi or Po can be far wider than the real one, as it is in PbTe and Bi₂Te₃.", "With spin–orbit coupling a gap in r²SCAN is usually too narrow, so it needn't be nearer the real one than the gap without."], "caution": "Some of these results are doubtful; see the notes after them.", "structure": {"cell": {"a": 4.294, "c": 4.568}, "sites": [["La", "1a", 0, 0, 0], ["H", "1c", "1/3", "2/3", 0], ["Po", "1f", "2/3", "1/3", 0.5]], "relaxed_in": "r²SCAN", "starting_structure": "a guess, made by putting other elements into another crystal's structure, with its cell estimated from like compounds, by learned potentials and a fit to DFT's volumes"}, "values": {"host_band_gap_eV": 2.23, "stable_charges": [1, -1], "transition_levels": [{"charges": "+1/-1", "above_valence_band_eV": 1.49, "below_conduction_band_eV": 0.74}]}, "ground_state": {"method": "r²SCAN", "program": "our DFT code", "energy_above_hull_meV_per_atom": 0, "magnetic_order": "none"}, "notes_on_the_results": {"notes": ["VASP then ran HSE06 on five of the defect's structures and on the perfect cell, with the atoms held. Those are the states that were stable in r²SCAN or might become so, with any other spin that lay lowest in PBEsol but that neither of the two could hold, and the hybrid hasn't tested any other charge. The valence-band top is the perfect cell's highest level, moved by r²SCAN's step from its k-point to the true top, and the gap of 2.2 eV is HSE06's by our DFT code. These values leave out spin–orbit coupling, which narrows the ground state's gap by 0.59 eV.", "As the Fermi level rises through the gap, the defect's charge goes from +1 to −1. (+1/−1) lies 1.49 eV above the valence-band top and 0.74 eV below the conduction-band bottom. It takes more than one electron at once (negative U), and there the charge 0 lies 0.40 eV higher.", "Counting from the valence-band top, the study from r²SCAN's energies, in the same gap, has (+1/−1) at 1.47 eV.", "At a charge of +1, with three unpaired electrons and 96% of the atoms' spin on one V, it has 3 H at 1.78 to 1.88 Å and 4 Po at 2.99 Å, where La had 3 H at 2.48 Å and 6 Po at 3.37 Å (of which 2 Po are now 4.39 Å away), and lies 1.2 Å off the site, and 2 H atoms have moved 2.2 Å towards the defect's site, and two H have formed a bond of 0.83 Å. At a charge of −1, with three unpaired electrons and 97% of the atoms' spin on one V, it has 2 H at 1.94 Å and 2 Po at 2.85 Å, where La had 3 H at 2.48 Å and 6 Po at 3.37 Å (of which 1 H is now 3.72 Å away and 4 Po are now 3.70 to 3.74 Å away), and lies 0.9 Å off the site.", "At a charge of +1, HSE06 leaves a force of 0.8 eV/Å, net of any in the perfect cell, on an atom, so that state might gain up to some tenths of an eV by relaxing."]}, "run_times": {"this_property": ["Our DFT code, r²SCAN single point (3 atoms, 135 k-points): 2 s on 4 vCPUs (Intel Xeon).", "Our DFT code, HSE06 single point with band energies (3 atoms, 135 k-points, bands at 4 k-points): 14 s on 16 vCPUs (AMD EPYC).", "Our DFT code, r²SCAN single point with band energies (3 atoms, 7×7×7 k-mesh, bands at 4 k-points): 3 s on 4 vCPUs (AMD EPYC).", "Our DFT code, r²SCAN DFPT Γ-point phonons, permittivity and Born charges with their ground state (3 atoms, 294 k-points, 384-point k-mesh for the field's response in a reduced basis, 1,440-point k-mesh for the sum of the electric susceptibility): 73 s on 4 vCPUs (AMD EPYC).", "pydefect, finite-size charge corrections, 35 runs: 2 to 4 s each on 4 vCPUs, summing to 86 s.", "Its runs, timed or not, include those on the perfect crystal, and the semilocal search for the defect's structures."]}}